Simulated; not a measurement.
{"formula": "Nb6NiRu5", "space_group": "C2/m", "property": "relaxed structure and formation energy", "method": {"name": "r²SCAN", "program": "dft", "known_error": "On alloys and other crystals with few anions or none in our tests, it missed measured formation enthalpies by 0.05 eV per atom and volumes by 1.5% on average. Its competing phases and elements may have used any of our builds. Put on one zero, their energies agreed within 0.13 meV per atom in nine of ten, but about one magnetic run in fifty ended in another state."}, "notes": ["A learned potential took the relaxation's first steps, and DFT finished it. No distortion of lower symmetry was looked for, except any that an order of spins or orbitals brings, so the crystal may be unstable against one.", "The hull is built from a list of measured and predicted phases of these elements, in the same method. Most of those were relaxed by a learned potential and then loosely by DFT, which in a few left the potential's cell as it was.", "In our tests the cohesive energies of 22 transition metals missed by 0.4 eV per atom on average, and a compound carries its elements' errors in proportion.", "The states at the Fermi level are averaged over about 0.1 eV.", "A label such as Nb1 counts that element's sites, in the structure's order.", "The formation energy is relative to bcc Nb, ferromagnetic fcc Ni and hcp Ru.", "Our list of phases has no other structure of this formula, so none was compared."], "structure": {"cell": {"a": 13.604, "b": 6.112, "c": 4.547, "beta": 100.3}, "sites": [["Nb", "4g", 0, 0.2464, 0], ["Nb", "8j", 0.1598, 0.2515, 0.6996], ["Ni", "2c", 0, 0, 0.5], ["Ru", "2d", 0, 0.5, 0.5], ["Ru", "4i", 0.1705, 0, 0.2143], ["Ru", "4i", 0.3233, 0, 0.7921]], "relaxed_in": "r²SCAN", "before_relaxation": {"source": "a calculated one from the Alexandria database", "space_group": "C2/m", "cell": {"a": 13.749, "b": 6.14, "c": 4.595, "beta": 100.42}, "sites": [["Nb", "4g", 0, 0.2465, 0], ["Nb", "8j", 0.1603, 0.2516, 0.7], ["Ni", "2c", 0, 0, 0.5], ["Ru", "2d", 0, 0.5, 0.5], ["Ru", "4i", 0.1703, 0, 0.2141], ["Ru", "4i", 0.3241, 0, 0.7917]]}}, "values": {"formation_energy_eV_per_atom": -0.233, "energy_above_hull_meV_per_atom": 67, "cohesive_energy_eV_per_atom": 6.46, "band_gap_eV": 0.0, "states_at_fermi_level_per_eV_per_atom": 0.72, "unenhanced_sommerfeld_coefficient_mJ_per_K2_per_mol_of_atoms": 1.71, "density_g_per_cm3": 10.01, "volume_Å3_per_atom": 15.5, "magnetic_order": "none", "dimensions_of_bonding": 3, "is_polar": false, "nearest_neighbours_Å": {"Nb–Ru": 2.67, "Nb–Ni": 2.68}, "neighbours": {"Nb1": "2 Ni at 2.73 Å, 6 Ru (2 at 2.75, 2 at 2.79 and 2 at 2.87 Å) and 6 Nb (4 at 2.77 to 3.10 and 2 at 3.52 Å)", "Nb2": "7 Ru at 2.67 to 2.78 Å, 1 Ni at 2.68 Å and 6 Nb at 2.77 to 3.52 Å", "Ni": "8 Nb (4 at 2.68 and 4 at 2.73 Å) and 4 Ru (2 at 2.85 and 2 at 3.06 Å) [cuboctahedron]", "Ru1": "8 Nb (4 at 2.67 and 4 at 2.75 Å), 2 Ru at 2.95 Å and 2 Ni at 3.06 Å [cuboctahedron]", "Ru2": "8 Nb at 2.71 to 2.79 Å, 1 Ni at 2.85 Å and 4 Ru (1 at 3.04, 2 at 3.06 and 1 at 3.07 Å)", "Ru3": "8 Nb at 2.67 to 2.87 Å and 5 Ru at 2.95 to 3.07 Å"}, "lowest_mixture_of_other_formulas": [{"formula": "NbRu", "space_group": "Immm", "share_of_atoms": 0.722, "formation_energy_eV_per_atom": -0.309, "structure_is_by_analogy": true}, {"formula": "Nb2Ru", "space_group": "P-3m1", "share_of_atoms": 0.167, "formation_energy_eV_per_atom": -0.275, "structure_is_from": "OQMD"}, {"formula": "NbNi3", "space_group": "Pmmn", "share_of_atoms": 0.111, "formation_energy_eV_per_atom": -0.281, "structure_is_from": "the Materials Project"}], "energy_above_that_mixture_meV_per_atom": 67}, "notes_on_the_results": {"notes": ["No lower state came from starting with parallel or opposed spins."]}, "run_times": {"relaxation_and_ground_state": ["The learned potential PET-OMat, first guess at the structure, which DFT may not use (12 atoms): 11 s on 4 vCPUs (AMD EPYC).", "r²SCAN single point, 4 runs (12 atoms): from 16 s (192 k-points, light settings) to 38 s (60 k-points, spin-polarised) on 4 vCPUs (Intel Xeon), summing to 1.7 min.", "r²SCAN single point, 9 runs: from 8 s (12 atoms, 192 k-points, spin-polarised, light settings) to 60 s (24 atoms, 96 k-points, spin-polarised, light settings) on 16 vCPUs, summing to 3.9 min.", "r²SCAN relaxation, 2 runs (12 atoms): 16 s (216 k-points, 8 steps) and 44 s (512 k-points, 5 steps) on 16 vCPUs.", "r²SCAN single point with band energies (12 atoms, 243 k-points, bands at 320 k-points): 14 s on 16 vCPUs (AMD EPYC).", "Together these used 90 vCPU-minutes."]}}